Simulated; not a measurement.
{"step": "Ni(CH2CHCH2)2* → Ni(CH2CHCH2)* + CH2CHCH2*", "covered_by": "Ni*, 18 in the cell, or 15.6 a nm²", "face": "NiSi₂(111)", "about": "Part of a network of reactions for the thermal atomic layer deposition of NiSi2 on itself. The slab was cut from the crystal at rev-vdW-DF2's lattice (a = 5.437 Å), and is 10.9 Å thick, with its lowest 50% of atoms held and Si outermost. In rev-vdW-DF2 it had the lowest surface energy of 18 endings of 9 low-index faces that aren't polar, each in its smallest cell, at chemical potentials midway between those of the film's equilibria with its two neighbouring solids. In rev-vdW-DF2's tests of this slab with Cl, CO and an adatom, a finer k-mesh than the energies' moved an energy of adsorption by up to 0.02 eV (2.5%), a wider cell (where the site was the same) by 0.009 eV (1.1%), and more held layers by 0.01 eV (1.2%), where the percentages are of those energies' mean size.", "method": "Plane-wave PAW DFT in our DFT code. rev-vdW-DF2 made the structures and vibrations, from starts that learned potentials proposed, and r²SCAN+rVV10, optB88-vdW and RPBE are single points on those structures. optB88-vdW is close kin to rev-vdW-DF2, so their agreement shows little. RPBE has no dispersion, so it binds large fragments too weakly, to the slab and to each other. A star marks what is adsorbed. Energies are electronic, with no zero-point energy unless they say so. PET-MAD ran with D3 dispersion. The slab is Ni36Si72, with its lowest 54 atoms held, in a cell of 1.15 nm² by 30 Å, with a dipole correction. Its k-mesh is 2×2 shifted for structures and 3×3 shifted for energies, which are extrapolated from a Gaussian smearing of 0.2 eV. Each energy had a search for lower electronic states. rev-vdW-DF2's also tested for a magnet, and the other methods have spin only where it found one. But r²SCAN+rVV10, which favours magnets, was tried with spin on this layer in any case. In a bond or a structure the slab's atoms are marked (s) and the layer's (l), and z is from the slab's highest atom under the layer alone. Atoms count as bonded within 1.22 times the sum of their covalent radii plus 0.1 Å, and hollows of different stacking aren't told apart. Wavenumbers are with the slab held still, so by the reduced mass the stretch of a bond to one of its atoms is too low, by up to about half where that atom is much the lighter. The layer is held still too, so the stretch of a heavy atom's bond to one of its light atoms can be several times too low. The layer serves as the surface. Its atoms stay near their places in the lowest arrangement found in which all touch the slab, and none of the slab's moves by over about 1.8 Å. Each energy is taken against that layer alone. Whatever the equation names is added to the whole layer. Whether such a layer would form, or last at a process's temperature, isn't tested here. Each reactant and product is at its lowest found, in a cell of its own with the whole layer.", "the_layer_alone_in_rev-vdW-DF2": {"copies_by_their_bonds": {"Ni to 3 Ni and 4 Si": 9, "Ni to 1 Ni and 3 Si": 9}, "contacts_of_bonding_length_between_copies": {"Ni–Ni": 27}, "it_rebuilds_the_face": "It moves atoms of the slab by up to about 1.4 Å."}, "search": "The learned potential PET-MAD began 32 scans, and refined the lowest. DFT tried 2 of its lowest paths, and a lower one may exist. Moves between sites are taken to be faster than the step.", "known_errors": ["Against 15 barriers of small molecules on Ru, Rh, Ir and NiAl, derived from measurements (three are those of functionals that match molecular beams, one of them RPBE), the mean absolute error was 0.41 eV (46% of the mean size) in rev-vdW-DF2, 0.50 (55%) in r²SCAN+rVV10, 0.35 (39%) in optB88-vdW and 0.16 (18%) in RPBE. On average rev-vdW-DF2 put the 7 from the gas 0.56 eV (77%) too low, the 5 splittings on the surface 0.29 eV (31%) too low and the 3 recombinations 0.28 eV (22%) too high. In rev-vdW-DF2, 29 differences between them of over 0.2 eV (0.87 on average) were 58% off, and 86% had the right sign. So rev-vdW-DF2 missed our pass mark (0.2 eV and 25%, with differences under 50% off and 85% right in sign). RPBE met it. Trends between faces are barely tested. No measured case had a halogen, a precursor or a large ligand, or was on Mo or a silicide.", "In all 26 whole reactions that were checked against tabulated enthalpies (of metal halides, carbonyls and RuO₄), all four methods put the way from the gaseous precursor to the film too far uphill, by a mean 1.6 to 1.9 eV a molecule (47% to 57% of the mean size). Their spread doesn't show this error, and how it's shared among the steps is unknown.", "That check is of clean faces. Among spectators only two values were checked, water's binding among O on Ru and CO's barrier to burning among O on Rh (with 0.44 of a layer, against the measured 0.5), and the mean absolute error was 0.18 eV (20% of the mean size) in rev-vdW-DF2, 0.33 (37%) in r²SCAN+rVV10, 0.18 (21%) in optB88-vdW and 0.27 (30%) in RPBE. These are too few for a pass.", "A lower arrangement may exist. A fragment that is no step's reactant has seldom had such a start.", "Of 161 random states and tops on covered faces, a search twice as long from another seed found one lower by over 0.1 eV for 29 (18%), by 1.12 eV at most, and only a higher one for 25. It found one for 1 of the 2 that had none.", "In 14 random cases with no spin in the narrower cells, VASP's r²SCAN+rVV10 gave the saddles' heights over their two ends within 0.008 eV of this program's on average (1.0% of their mean size), and 0.04 eV at worst."], "outcome": "The top is a saddle that was converged on DFT's forces, with a negative curvature along its mode. DFT relaxations from its two sides gave the structures before and after it. Those could stop at 0.05 eV/Å, so either may be a shelf and no true minimum. The Ni–C distance is already 2.62 Å in the minimum before this saddle, which is past what counts as a bond. ", "top_above_the_reactants_eV": {"covered": {"rev-vdW-DF2": 0.01, "r²SCAN+rVV10": 0.08, "optB88-vdW": -0.06, "RPBE": -0.14, "range": "0.22 eV, of values near zero (0.14 eV without RPBE)"}, "clean": {"rev-vdW-DF2": 0.17, "r²SCAN+rVV10": 0.15, "optB88-vdW": 0.15, "RPBE": 0.08}}, "top_above_the_free_molecule_eV": {"covered": {"rev-vdW-DF2": -2.4, "r²SCAN+rVV10": -2.71, "optB88-vdW": -2.37, "RPBE": -0.82, "range": "1.89 eV, 91% of their mean size (0.34 eV without RPBE)", "signs": "agree"}, "clean": {"rev-vdW-DF2": -2.73, "r²SCAN+rVV10": -3.03, "optB88-vdW": -2.83, "RPBE": -1.44}}, "top_above_the_products_eV": {"covered": {"rev-vdW-DF2": 0.15, "r²SCAN+rVV10": 0.2, "optB88-vdW": 0.12, "RPBE": 0.21, "range": "0.09 eV, 53% of their mean size (0.08 eV without RPBE)"}, "clean": {"rev-vdW-DF2": 0.75, "r²SCAN+rVV10": 0.8, "optB88-vdW": 0.64, "RPBE": 0.69}}, "reaction_energy_eV": {"covered": {"rev-vdW-DF2": -0.14, "r²SCAN+rVV10": -0.11, "optB88-vdW": -0.17, "RPBE": -0.36, "range": "0.25 eV, 128% of their mean size (0.06 eV without RPBE)", "signs": "agree"}, "clean": {"rev-vdW-DF2": -0.58, "r²SCAN+rVV10": -0.65, "optB88-vdW": -0.49, "RPBE": -0.61}}, "rise_of_the_top_from_the_clean_face_eV": {"rev-vdW-DF2": 0.33, "r²SCAN+rVV10": 0.32, "optB88-vdW": 0.46, "RPBE": 0.62, "range": "0.30 eV, 69% of their mean size (0.14 eV without RPBE)", "signs": "agree"}, "rates": {"about": "By transition-state theory, at kT/h over the highest in free energy of the top and the two sides, with no tunnelling, diffusion or count of equivalent paths. Where two fragments meet, a constant is per site, and is to be multiplied by both coverages. The adsorbate's atoms vibrate harmonically on a rigid slab, with imaginary modes and those under 50 cm⁻¹ raised to that, which understates the entropy of what is loosely bound. They leave out the layer's own vibrations and the entropy of its arrangements.", "°C": [200, 300, 400], "forward": {"rev-vdW-DF2_zero_point_change_to_the_top_eV": -0.01, "rev-vdW-DF2_prefactor_over_the_top_at_300_°C_per_s": "8.1e+12", "log10_rate_constant_per_s": {"rev-vdW-DF2": [12.8, 12.9, 12.9], "r²SCAN+rVV10": [12.1, 12.2, 12.4], "optB88-vdW": [13.0, 13.1, 13.1], "RPBE": [13.0, 13.1, 13.1], "range": [0.9, 0.9, 0.7], "range_without_RPBE": [0.9, 0.9, 0.7]}}, "backward": {"rev-vdW-DF2_zero_point_change_to_the_top_eV": -0.01, "rev-vdW-DF2_prefactor_over_the_top_at_300_°C_per_s": "2.2e+12", "log10_rate_constant_per_s": {"rev-vdW-DF2": [10.9, 11.1, 11.3], "r²SCAN+rVV10": [10.4, 10.7, 11.0], "optB88-vdW": [10.7, 11.0, 11.3], "RPBE": [8.7, 9.4, 9.9], "range": [2.2, 1.7, 1.4], "range_without_RPBE": [0.5, 0.4, 0.3]}}, "from_the_gas": {"about": "Of an ideal gas that is trapped at every collision, and then either leaves or takes this step, on 15 sites a nm².", "collisions_per_site_and_s_at_10_Pa": [6800.0, 6200.0, 5700.0], "log10_chance_per_collision": {"rev-vdW-DF2": [0.0, 0.0, 0.0], "r²SCAN+rVV10": [0.0, 0.0, 0.0], "optB88-vdW": [0.0, 0.0, 0.0], "RPBE": [0.0, 0.0, -0.1], "range": [0.0, 0.0, 0.1], "range_without_RPBE": [0.0, 0.0, 0.0]}}}, "in_rev-vdW-DF2": {"apart": {"Ni(CH2CHCH2)2*": "Ni to 4 Ni and 1 Si; C to 1 Ni (×5)", "Ni(CH2CHCH2)*": "Ni to 4 Ni and 3 Si; C to 1 Ni", "CH2CHCH2*": "C to 1 Ni (×3)"}, "along_the_path": {"before": {"eV_against_the_top_on_the_structures_mesh": -0.01, "parting_Ni1–C10_Å": 2.62, "bonded": "Ni to 4 Ni and 2 Si; C to 1 Ni (×4)"}, "top": {"eV_against_the_top_on_the_structures_mesh": 0.0, "parting_Ni1–C10_Å": 2.8, "bonded": "Ni to 4 Ni and 2 Si; C to 1 Ni (×3)"}, "after": {"eV_against_the_top_on_the_structures_mesh": -0.11, "parting_Ni1–C10_Å": 3.34, "bonded": "Ni to 4 Ni and 2 Si; C to 1 Ni (×4)"}}, "at_the_top": {"bonds_to_the_slab_Å": {"Ni1–Ni(l)": [2.35, 2.46, 2.47, 2.49], "Ni1–Si(s)": [2.48, 2.69], "C2–Ni(l)": [2.04], "C10–Ni(l)": [2.08], "C15–Ni(l)": [2.02]}, "own_bonds_Å": {"Ni1–C5": 2.04, "C2–C5": 1.45, "Ni1–C7": 2.02, "C5–C7": 1.42, "C10–C13": 1.41, "C13–C15": 1.44}, "bader_charge_e": -0.33, "bader_charges_e": {"Ni1": 0.19, "C2": -0.14, "C5": -0.1, "C7": -0.15, "C10": -0.16, "C13": -0.05, "C15": -0.16}, "work_function_eV": {"the_layer_alone": 4.96, "with_it": 4.34}, "wavenumbers_cm-1": "30i 56 73 89 94 100 119 150 178 259 333 362 372 392 397 449 480 617 652 695 707 802 838 880 904 910 911 933 961 967 974 1173 1182 1199 1216 1345 1361 1416 1422 1451 1458 2965 2970 2983 2995 3005 3012 3047 3063 3082 3093", "structure_Å": "Ni1 0.00 0.00 1.70; C2 0.53 2.50 2.72; H3 1.57 2.85 2.68; H4 -0.17 3.28 3.05; C5 0.33 1.20 3.31; H6 -0.59 1.05 3.89; C7 1.27 0.14 3.27; H8 1.14 -0.72 3.92; H9 2.30 0.36 2.98; C10 -2.41 -0.89 2.80; H11 -2.53 0.16 3.11; H12 -1.59 -1.43 3.27; C13 -3.60 -1.61 2.57; H14 -3.51 -2.71 2.54; C15 -4.94 -1.08 2.53; H16 -5.04 -0.06 2.91; H17 -5.70 -1.77 2.92; Si(s) -1.85 1.17 0.13; Si(s) 0.01 -2.09 0.37; Ni(l) -0.03 0.01 -0.66; Ni(l) 1.97 -0.96 0.59; Ni(l) -2.05 -1.05 0.76; Ni(l) 0.10 2.28 0.74; Ni(l) -5.62 -1.05 0.62"}}, "notes": ["Ni(CH2CHCH2)2* is bound differently on the clean face (Ni to 1 Ni and 2 Si; C to 1 Si (×2)), so the two faces' values are of unlike states.", "Where a top lies below the reactants or the products, the barrier is only the rise to the higher of those."], "doubts": ["Some of these results are doubtful; see the notes after them."], "notes_on_the_results": {"doubts": ["In rev-vdW-DF2 1 of 5 starts of Ni(CH2CHCH2)2* didn't stay as they were. The lowest of those became Ni(CH2CHCH2)* + CH2CHCH2*, 0.11 eV below the given state, which may be short-lived."]}, "run_times": ["a search for a fragment's layers with the learned potential PET-MAD (135 atoms): 3,081 s on 16 vCPUs (AMD EPYC).", "anneals by molecular dynamics, and relaxations with a learned potential, and not DFT (126 atoms): 50 s on one shared H100.", "relaxations with a learned potential, and not DFT (126 atoms): 1 s on one shared H100.", "rev-vdW-DF2 relaxation of a slab in our DFT code, 3 runs (126 atoms): 141 to 209 s each on 16 vCPUs (AMD EPYC, Intel Xeon).", "rev-vdW-DF2 single point on a slab in our DFT code, with a search for lower electronic states, 4 runs (126 to 143 atoms): 41 to 1,060 s each on 16 vCPUs (AMD EPYC, Intel Xeon).", "a search for a fragment's poses with the learned potential PET-MAD (143 atoms): 2,317 s on 16 vCPUs (AMD EPYC).", "a search for a step's saddles with the learned potential PET-MAD (143 atoms): 1,810 s on 16 vCPUs (Intel Xeon).", "rev-vdW-DF2 search for a saddle and its ends in our DFT code, with the learned potential PET-MAD choosing the steps, 3 runs (143 atoms): 791 to 2,811 s each on 16 vCPUs (AMD EPYC, Intel Xeon).", "r²SCAN+rVV10 single point on a slab in our DFT code, with a search for lower electronic states, 2 runs (126 to 143 atoms): 381 to 452 s each on 16 vCPUs (Intel Xeon).", "optB88-vdW single point on a slab in our DFT code, with a search for lower electronic states, 2 runs (126 to 143 atoms): 110 to 117 s each on 16 vCPUs (Intel Xeon).", "RPBE single point on a slab in our DFT code, with a search for lower electronic states, 2 runs (126 to 143 atoms): 60 to 72 s each on 16 vCPUs (AMD EPYC, Intel Xeon).", "r²SCAN+rVV10 single point on a slab in our DFT code, with a search for lower electronic states, 2 runs (126 to 143 atoms): 729 to 1,892 s each on 32 vCPUs (Intel Xeon).", "rev-vdW-DF2 force constants of an adsorbate by finite differences in our DFT code, 3 runs (143 atoms): 884 to 2,335 s each on 16 vCPUs (AMD EPYC, Intel Xeon)."]}